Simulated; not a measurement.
{"formula": "Ti2Rh2In", "space_group": "P4/mbm", "property": "Bader charges", "method": {"name": "r²SCAN, with Bader's analysis of the density", "program": "our DFT code", "known_error": "In our tests on over 100 crystals, our DFT code's and VASP's mean charges of an element differed by 0.01 e in the median, and by about 0.3 e at most, in perchlorates, where our DFT code's match a calculation with all the electrons."}, "notes": ["A Bader charge is not an oxidation state: in a salt it's usually smaller, and in an alloy it also counts how the atoms share the space.", "Our own script averages the atoms' charges, and gives any maximum of the density on a bond between two like atoms of a non-metal or metalloid to those atoms.", "Electrons between the atoms, as in an electride, count as an atom's unless the density has a maximum there."], "values": {"mean_charges_e": {"Ti": 1.44, "Rh": -1.43, "In": -0.02}, "mean_basin_volumes_Å3": {"Ti": 10.0, "Rh": 20.6, "In": 20.2}}, "structure": {"cell": {"a": 7.385, "c": 2.983}, "sites": [["Ti", "4g", 0.1613, 0.6613, 0], ["Rh", "4h", 0.3665, 0.8665, 0.5], ["In", "2b", 0, 0, 0.5]], "relaxed_in": "r²SCAN", "starting_structure": "a calculated one from the Open Quantum Materials Database"}, "ground_state": {"method": "r²SCAN", "program": "our DFT code", "energy_above_hull_meV_per_atom": 24, "magnetic_order": "none"}, "run_times": {"this_property": ["Our DFT code, r²SCAN single point with Bader charges (10 atoms, 550 k-points): 29 s on 4 vCPUs (AMD EPYC)."]}}